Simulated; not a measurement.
{"property": "core-level binding energies and their shifts (XPS)", "surface": "bare W(110)", "species": "What this step leaves on the surface.", "step": "Dissociative adsorption, on bare W(110): MoCl₅ dissociates at its bond to Cl", "equation": "MoCl₅ → MoCl₄* + Cl*", "notation": "A star marks what is bound to the surface.", "molecules": ["MoCl₅, molybdenum pentachloride"], "structure_from": "r²SCAN+rVV10 in our DFT code relaxed it, after a search with a learned potential. In that functional the step's energy is -7.80 eV, where a negative one is downhill. That doesn't show that the step occurs, and the product may have lower forms.", "series": ["Core levels after a step on several surfaces: MoCl₅ dissociates at its bond to Cl, changing the surface", "Core levels after a step on bare W(110): MCl₅ dissociates at its bond to Cl, changing the central atom M", "Core levels after a step on bare W(110): a precursor of Mo dissociates at its bond to Cl, changing the rest of the precursor", "Core levels after a step on bare W(110): MoCl₅ loses one Cl after another, the first as it arrives from the gas, changing the number of ligands already lost"], "slab": "The slab was cut from the bulk crystal, with 4 atomic layers. The lowest 2 are held at the bulk's places. Here its cell has 64 W, Mo and 5 Cl in all, on 1.13 nm², which makes 0.88 of the added species per nm².", "definition": "A binding energy is the energy that takes one electron out of that atom's core shell, with the other electrons relaxed and the nuclei held, as in the main line of an X-ray photoelectron spectrum (XPS). It counts from the Fermi level. For a shift from a gas, the clean face's work function is added. A shift is this line less the other, so that a positive one is a higher binding energy. Its initial-state part is the change in the depth of the shell's Kohn–Sham level without a hole, and its final-state part is the rest, which is negative where the hole is better screened. Satellites, multiplets and vibrations are left out.", "method": "Plane-wave PAW DFT in VASP 6.6.1, in r²SCAN, RPBE and PBEsol, all on that one structure, with a cutoff of 450 eV, real-space projectors, Gaussian smearing of 0.15 eV, a Γ-centred 3×3 mesh, and the Coulomb kernel cut off across the vacuum. The PAW files are W_sv_GW, Mo_sv and Cl_GW. Each energy is the difference of two self-consistent total energies, with and without the hole (ΔSCF). The hole is spherical and has no spin, and the rest of the core is frozen. The runs have no spin. The electron goes to the Fermi level. Our own classical correction, for a charge and its mirror image with the calculated dipole, takes out the repulsion of the hole's periodic images. Charges are Bader's, from critic2, and count the hole's own. They're only a rough guide to a shift, since a hole makes its atom's basin swell, and the border between two atoms of one element moves easily. So a species' gain of Bader electrons overstates what the hole draws from the slab, most of all where its atom is bonded to the surface. A bond here is a distance within about 0.4 Å of the sum of two covalent radii.", "scale": "The calculation gives only differences, so each functional is made to match one measured line of each element, which no shift depends on: Mo 3d5/2 at 227.9 eV from the Fermi level in molybdenum (as given by the X-Ray Data Booklet); Cl 2p3/2 at 207.39 eV in HCl gas (as given by Beach, 1985); W 4f7/2 at 31.4 eV from the Fermi level in tungsten (as given by the X-Ray Data Booklet).", "known_errors": "Our lab check was on faces of metals, clean and with atoms or small molecules. r²SCAN missed 19 measured shifts of the substrate's own top atoms by 0.07 eV on average, or 20% of their mean size (RPBE by 0.06 eV and PBEsol by 0.06 eV), and by 0.1 at most, and had the right sign in 15 of the 15 of 0.2 eV or more. It missed 34 binding energies by 0.20 eV on average, or 0.05% (RPBE by 0.26 eV and PBEsol by 0.27 eV), and by 0.7 at most. In a change of those from one species or surface to another it missed by 0.29 eV, or 23% of the changes' mean size. That met our own marks. It had no case like this one, with such a species on this sort of substrate, so these values' errors may be larger. A transition metal's own line in a compound is less sure: r²SCAN missed 6 measured shifts of Ti, Cr, Fe and Co between gases by 0.45 eV on average, or 18% (HSE06 by 0.30 eV). The scale of Mo is set in a metallic crystal, and carries over to other materials less well. On such scales r²SCAN's binding energies of gases were off from measurements by -0.1 to +0.1 eV for Sn, -1.2 to -0.3 eV for Ti, -1.1 to -0.3 eV for Cr, +0.3 to +0.4 eV for Fe and +0.2 to +0.9 eV for Co (at most 0.3%), and no other element was tested. A distance between such a line and another element's has that error too, and shifts between like compounds should be surer. On the molecules by which we chose the PAW files, r²SCAN's shifts differed on average from those of all-electron PySCF, whose whole core relaxes, by 0.17 eV for Mo (3%; 4 molecules; 0.04 eV in the final-state part alone), 0.09 eV for Cl (3%; 7 molecules; 0.03 eV in the final-state part alone) and 0.07 eV for W (1%; 4 molecules; 0.03 eV in the final-state part alone). In tests on Al, Cu or Ru, a line moved by 0.02 eV on average and 0.07 at most with the holes twice as far apart, at the same coverage (6 holes, in PBEsol); by 0.01 eV on average and 0.02 at most with a finer k-mesh (6 holes, in PBEsol); by 0.04 eV on average and 0.14 at most with a cutoff of 600 eV and exact projectors (6 holes, in r²SCAN). At the top of a tall species the holes' distance moved one by 0.11 eV. No thicker slab of a metal was tested. No shift of a surface species from a free molecule was checked against measurements, and such a one also has the error of the face's vacuum level. The lines are for this coverage, and include the field of the species in the other cells. In three PBEsol tests outside metals, a quarter of the coverage moved a line by 0.14 to 0.37 eV, or 14 to 27% of the species' change to the vacuum level. A line also depends on its structure: bonds 0.02 Å shorter moved one molecule's Hf 4f by 0.22 eV.", "substrate": {"about": "Its own lines are of a hole in a supercell of 64 atoms of the bulk crystal, at the slab's calculated lattice. The scales' crystals have lattices of their own, so even a pure metal's line can differ a little from the one that sets its scale.", "binding_energy_eV": {"W 4f7/2": {"r²SCAN": 31.39, "RPBE": 31.39, "PBEsol": 31.39}}, "clean_face's_work_function_eV": {"r²SCAN": 4.92, "RPBE": 4.68, "PBEsol": 4.92}, "work_function_with_the_species_in_r²SCAN_eV": 4.42}, "lines": [{"line": "Mo 3d5/2", "atom": "Mo1", "which_is": "Mo in Cl4Mo, bonded to 4 Cl, and to 2 W of the surface", "atoms_like_it_with_itself": 1, "bond_lengths_ang": {"Cl": [2.44, 2.44, 2.59, 2.59], "surface W": [2.5, 2.5]}, "height_over_the_clean_face's_outermost_heavy_atom_ang": 2.1, "binding_energy_eV": {"r²SCAN": 227.78, "RPBE": 227.78, "PBEsol": 227.79}, "shifts": [{"from": "free Mo(CO)6's Mo bonded to 6 C", "eV": {"r²SCAN": -2.15, "RPBE": -2.25, "PBEsol": -2.08}, "initial-state_part_in_r²SCAN_eV": 0.97, "final-state_part_in_r²SCAN_eV": -3.12}], "in_r²SCAN": {"bader_charge_without_and_with_the_hole_e": [0.8, 0.47], "species'_gain_of_bader_electrons_with_the_hole": 1.19, "correction_for_the_hole's_images_already_included_eV": 0.0}}, {"line": "Cl 2p3/2", "atom": "Cl2", "which_is": "Cl, bonded to 3 W of the surface", "atoms_like_it_with_itself": 1, "bond_lengths_ang": {"surface W": [2.48, 2.59, 2.6]}, "height_over_the_clean_face's_outermost_heavy_atom_ang": 1.9, "binding_energy_eV": {"r²SCAN": 199.51, "RPBE": 199.56, "PBEsol": 199.59}, "shifts": [{"from": "free HCl's Cl bonded to H", "eV": {"r²SCAN": -2.96, "RPBE": -3.15, "PBEsol": -2.88}, "initial-state_part_in_r²SCAN_eV": 1.45, "final-state_part_in_r²SCAN_eV": -4.41}], "in_r²SCAN": {"bader_charge_without_and_with_the_hole_e": [-0.64, -0.12], "species'_gain_of_bader_electrons_with_the_hole": 0.54, "correction_for_the_hole's_images_already_included_eV": 0.0}}, {"line": "Cl 2p3/2", "atom": "Cl3", "which_is": "Cl in Cl4Mo, bonded to Mo, and to 3 W of the surface", "atoms_like_it_with_itself": 2, "bond_lengths_ang": {"Mo": [2.59], "surface W": [2.53, 2.73, 2.84]}, "height_over_the_clean_face's_outermost_heavy_atom_ang": 2.1, "binding_energy_eV": {"r²SCAN": 199.62, "RPBE": 199.64, "PBEsol": 199.69}, "shifts": [{"from": "free HCl's Cl bonded to H", "eV": {"r²SCAN": -2.86, "RPBE": -3.07, "PBEsol": -2.79}, "initial-state_part_in_r²SCAN_eV": 1.58, "final-state_part_in_r²SCAN_eV": -4.44}], "in_r²SCAN": {"bader_charge_without_and_with_the_hole_e": [-0.63, -0.11], "species'_gain_of_bader_electrons_with_the_hole": 0.61, "correction_for_the_hole's_images_already_included_eV": 0.0}}, {"line": "Cl 2p3/2", "atom": "Cl4", "which_is": "Cl in Cl4Mo, bonded to Mo, and to W of the surface", "atoms_like_it_with_itself": 2, "bond_lengths_ang": {"Mo": [2.44], "surface W": [2.52]}, "height_over_the_clean_face's_outermost_heavy_atom_ang": 2.6, "binding_energy_eV": {"r²SCAN": 198.9, "RPBE": 198.95, "PBEsol": 198.99}, "shifts": [{"from": "free HCl's Cl bonded to H", "eV": {"r²SCAN": -3.58, "RPBE": -3.76, "PBEsol": -3.48}, "initial-state_part_in_r²SCAN_eV": 0.53, "final-state_part_in_r²SCAN_eV": -4.11}], "in_r²SCAN": {"bader_charge_without_and_with_the_hole_e": [-0.62, -0.07], "species'_gain_of_bader_electrons_with_the_hole": 0.7, "range_of_the_like_atoms'_initial-state_shifts_from_this_one_eV": [0.0, 0.06], "correction_for_the_hole's_images_already_included_eV": -0.01}}, {"line": "W 4f7/2", "atom": "W5", "which_is": "surface W bonded to 10 W, and to Mo and Cl of the species", "atoms_like_it_with_itself": 2, "bond_lengths_ang": {"W": "2.67 to 3.19", "species Mo": [2.5], "species Cl": [2.52]}, "height_over_the_clean_face's_outermost_heavy_atom_ang": 0.0, "binding_energy_eV": {"r²SCAN": 31.17, "RPBE": 31.19, "PBEsol": 31.19}, "shifts": [{"from": "the substrate's own line", "eV": {"r²SCAN": -0.22, "RPBE": -0.2, "PBEsol": -0.2}, "initial-state_part_in_r²SCAN_eV": -0.18, "final-state_part_in_r²SCAN_eV": -0.04}], "in_r²SCAN": {"bader_charge_without_and_with_the_hole_e": [0.2, -0.39], "correction_for_the_hole's_images_already_included_eV": 0.0}}, {"line": "W 4f7/2", "atom": "W6", "which_is": "surface W bonded to 10 W, and to Cl of the species", "atoms_like_it_with_itself": 9, "bond_lengths_ang": {"W": "2.68 to 3.16", "species Cl": [2.6]}, "height_over_the_clean_face's_outermost_heavy_atom_ang": 0.0, "binding_energy_eV": {"r²SCAN": 31.2, "RPBE": 31.21, "PBEsol": 31.22}, "shifts": [{"from": "the substrate's own line", "eV": {"r²SCAN": -0.19, "RPBE": -0.19, "PBEsol": -0.17}, "initial-state_part_in_r²SCAN_eV": 0.02, "final-state_part_in_r²SCAN_eV": -0.21}], "in_r²SCAN": {"bader_charge_without_and_with_the_hole_e": [0.12, -0.45], "range_of_the_like_atoms'_initial-state_shifts_from_this_one_eV": [-0.03, 0.23], "correction_for_the_hole's_images_already_included_eV": 0.0}}], "agreement_of_the_functionals": {"shifts_whose_sign_they_agree_on": 6, "shifts_whose_sign_they_disagree_on": 0, "their_mean_span": "0.17 eV, or 9% of the shifts' mean size"}, "clean_face's_top_atoms'_binding_energies_in_r²SCAN_eV": ["W bonded to 10 W, 0.0 Å deep: 31.16", "W bonded to 14 W, 2.2 Å deep: 31.40"], "structure": {"about": "In Å, with z along the outward normal. The atoms with lines are numbered, and the rest of the species and the slab's nearest atoms follow.", "cell_ang": [[10.951, 0.0, 0.0], [-3.65, 10.325, 0.0], [0.0, 0.0, 20.0]], "atoms": ["Mo1 0.00 0.00 0.00", "Cl2 3.53 4.28 -0.14", "Cl3 2.45 -0.83 0.05", "Cl4 0.50 2.32 0.55", "W5 -1.38 0.00 -2.08", "W6 5.05 5.17 -2.05", "Cl -2.46 0.83 0.04", "Cl -0.55 -2.31 0.55", "W 2.24 5.22 -2.04", "W 1.39 0.04 -2.07", "W -0.46 -2.58 -1.95", "W 0.45 2.60 -1.95", "W 3.22 2.59 -2.08", "W -2.29 -1.29 -4.24", "W -0.44 1.32 -4.22", "W 4.11 3.90 -4.21", "W 5.95 6.47 -4.24", "W 7.75 5.16 -2.07", "W 2.35 -2.58 -2.04", "W 5.95 2.58 -2.08", "W -2.33 2.62 -2.04", "W 4.10 7.76 -2.11", "W -4.14 0.01 -2.04", "W 4.15 0.03 -2.05", "W 0.45 -1.28 -4.22", "W 6.85 3.89 -4.23", "W -3.20 1.31 -4.23", "W 3.20 6.46 -4.22"]}, "run_times": ["the ground state of a slab in VASP, in PBEsol and then RPBE and then r²SCAN (70 atoms): 4,173 s on 16 vCPUs (AMD EPYC).", "a core hole of a slab in VASP, in PBEsol and then RPBE and then r²SCAN, 6 runs (70 atoms): 3,472 to 9,702 s each on 16 vCPUs (AMD EPYC)."]}